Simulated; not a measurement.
{"property": "adsorption energy", "adsorbate": "HexSH", "adsorbate_name": "hexanethiol", "adsorbate_formula": "C6H14S", "surface": "bare Ru(0001)", "series": ["Adsorption of H2S and the thiols, RSH, on bare Ru(0001), changing the group R", "Adsorption of HexSH on the close-packed faces of bare metals, changing the metal", "Adsorption of HexSH on the metals, nitrides and oxides that meet in selective deposition, changing the surface", "Adsorption of HexSH on Ru(0001), changing how the surface is ended"], "definition": "The energy of the slab with one adsorbate, less those of the relaxed clean slab and the free adsorbate, so that a negative one means binding. It has no zero-point, thermal or spin–orbit term.", "method": "Plane-wave PAW DFT, with a dipole correction and Gaussian smearing of 0.2 eV, extrapolated to none. r²SCAN+rVV10 relaxed the slabs at a cutoff of 570 eV with a shifted 2×2 mesh, and their energies are single points with a shifted 3×3 mesh. rev-vdW-DF2 and vdW-DF2 each relaxed the lowest structure and its references again, with no search of its own (so a looser form may be lower in it) and with the slab scaled to its own lattice, at 510 eV (570 for vdW-DF2). The free adsorbate is in a box, at Γ with 0.01 eV of smearing, relaxed from a conformer that the learned potential OrbMol chose. The DFT code's cutoffs are the middle of a smooth edge, and its single points have its search for lower electronic states. The slab's runs have no spin.", "slab": "The slab was cut from the bulk crystal, with 4 atomic layers. The lowest 2 are held at the bulk's places. Its cell has 64 Ru, and one adsorbate on one side, which is 0.99 per nm².", "search": "The learned potential PET-MAD with D3 and another learned potential proposed poses from 240 starts and 48 further moves. DFT took a few steps in 13 trials, and went on to relax 6. The search was for the whole molecule, and didn't look for its reactions, whose products may lie much lower. Starts were put in contact, so a barrier may lie between the gas and a structure here.", "known_errors": "Against 16 measured energies of NH₃ and small organic molecules on Cu, Ag, Au and Pt, r²SCAN+rVV10 failed our check. It missed them by 0.22 eV on average (31% of their mean), always binding too strongly, and changes between like cases by 0.22 eV (42%). The other methods' errors in the energies were 11% in rev-vdW-DF2, 34% in vdW-DF2 and 55% in RPBE (4 cases). Against the RPA on its own structures, on Cu, Ru, Mo and TiN, r²SCAN+rVV10 bound molecules more strongly by 0.42 eV on average (44%, in 38 cases), and atoms and radicals by 0.45 eV (12%, in 17). rev-vdW-DF2 did so by 21% and 13%. In 70 random cases, two searches that were at least as thorough as this one differed by over 0.05 eV in five (by up to 1.2 eV, or about 50%), and in a sixth only one of them found a minimum with the molecule whole. So a lower structure is missed in a few per cent or more. In 25 cases, 1.3 to 2 times the area moved the energy by 0.02 eV on average (1%), and 0.19 at most. On ten metallic faces two more held layers moved CO's and O's energies by 0.06 eV on average (2%), and by 0.13 at most.", "notes": ["Relaxed again without the slab, the molecule ended 0.01 eV below its first form in r²SCAN+rVV10, and the energies count from that lower one, which needn't be the lower in the other functionals."], "adsorption_energy_eV": {"r²SCAN+rVV10": -2.32, "rev-vdW-DF2": -2.02, "vdW-DF2": -1.19}, "agreement": "The 3 functionals agree on the sign. They span 1.13 eV, or 49% of r²SCAN+rVV10's value.", "lower_product_from_another_start": {"about": "So in r²SCAN+rVV10 the whole adsorbate is at best metastable. The barrier to this wasn't calculated and may be high, and other products may lie lower.", "binding": "It is split into C6H13S (bonded to the surface's Ru) and H (bonded to the surface's Ru). Within the adsorbate 1 S–H bond opened.", "energy_from_the_same_zero_eV": {"r²SCAN+rVV10": -3.81, "rev-vdW-DF2": -3.41, "vdW-DF2": -2.3}}, "log10_of_the_desorption_rate_per_s": {"about": "Only an estimate, which takes the binding energy for the barrier. Its prefactor of 1e16 per second is assumed, and could be off by two or three powers of ten. Each 0.1 eV of error in the energy is about another, and r²SCAN+rVV10 mostly binds too strongly, so the true rate is probably higher, and may lie outside the range. A reaction may come first.", "150 °C": {"r²SCAN+rVV10": -12, "range_over_the_functionals": [-12, 2]}, "300 °C": {"r²SCAN+rVV10": -4, "range_over_the_functionals": [-4, 6]}}, "in_r²SCAN+rVV10": {"geometry": {"about": "A bond here is a distance within 0.4 Å of the sum of two covalent radii, or 0.3 Å with H.", "binding": "Its S is bonded to 2 Ru of the surface.", "bonds_to_the_surface": {"adsorbate S (which had bonds to 1 C and 1 H) to surface Ru": {"ang": [2.3, 2.34], "bond_index_ICOBI": [0.43, 0.39]}}, "height_of_its_lowest_S_over_the_outermost_Ru_ang": 1.93, "its_most_changed_bonds_free_and_adsorbed_ang": {"S–C": [[1.824, 1.854]], "S–H": [[1.341, 1.361]]}, "angles_free_and_adsorbed_deg": {"at its bonded S": [[97.4], [96.2]]}, "largest_move_in_the_slab_but_for_H_ang": {"Ru": 0.07}, "shortest_distance_to_its_periodic_images_ang": 3.79}, "parts_of_the_energy_eV": {"straining_the_slab": 0.1, "straining_the_adsorbate": 0.08, "between_its_periodic_images_without_the_slab": -0.02, "joining_the_two_in_those_shapes": -2.48}, "rVV10's_term_within_the_whole_eV": -0.76, "bader_charges_e": {"net_on_the_adsorbate's_atoms": -0.05, "at_its_closest_bonds_before_and_after": {"adsorbate S (which had bonds to 1 C and 1 H)": [0.0, -0.08], "surface Ru": [-0.06, 0.03]}}, "dipole_of_the_free_adsorbate_debye": 1.73, "work_function_clean_and_covered_eV": [5.15, 3.9], "d_band_centre_of_the_clean_site_from_the_fermi_level_eV": {"Ru": -1.59}, "other_relaxed_structures": [{"binding": "Its S is bonded to 2 Ru of the surface.", "closest_bonds": ["adsorbate S (which had bonds to 1 C and 1 H) to surface Ru, 2.31 Å", "adsorbate S (which had bonds to 1 C and 1 H) to surface Ru, 2.31 Å"], "energy_from_the_same_zero_eV": -2.27}], "structure": {"about": "In Å, from the slab's nearest atom, with z along the outward normal.", "cell_ang": [[10.788, 0.0, 0.0], [-5.394, 9.343, 0.0], [0.0, 0.0, 30.0]], "adsorbate": ["C 2.41 4.66 3.60", "C 1.36 3.57 3.75", "C 1.96 2.17 3.67", "C 0.92 1.06 3.71", "C 1.52 -0.31 3.42", "C 0.52 -1.45 3.25", "S -0.70 -1.10 1.90", "H 1.97 5.65 3.61", "H 2.95 4.55 2.64", "H 3.17 4.60 4.39", "H 0.62 3.67 2.95", "H 0.82 3.69 4.70", "H 2.52 2.08 2.73", "H 2.70 2.02 4.47", "H 0.16 1.29 2.96", "H 0.40 1.05 4.68", "H 2.22 -0.60 4.20", "H 2.11 -0.24 2.49", "H 1.01 -2.37 2.94", "H -0.08 -1.64 4.14", "H -1.62 -0.48 2.68"], "nearest_atoms_of_the_slab": ["Ru 0.00 0.00 0.00", "Ru -1.34 -2.36 0.03", "Ru 2.71 0.00 -0.04", "Ru 2.68 4.66 -0.03", "Ru 1.39 -2.37 -0.05", "Ru -2.75 0.02 -0.06", "Ru 1.34 2.34 -0.04", "Ru 4.05 2.33 -0.04", "Ru -0.01 4.66 -0.04", "Ru -1.36 2.34 -0.04", "Ru 5.40 4.65 -0.04", "Ru 4.04 -2.34 -0.04"]}}, "as_the_other_functionals_relaxed_it": {"rev-vdW-DF2": {"lattice_longer_by_percent": 0.5, "bond_from_its_S_to_Ru_ang": 2.32}, "vdW-DF2": {"lattice_longer_by_percent": 3.6, "bond_from_its_S_to_Ru_ang": 2.44}}, "orbital_levels_from_the_vacuum_eV": {"about": "An empty level within 1.2 eV of the vacuum is left out.", "r²SCAN+rVV10": {"free_adsorbate": {"highest_filled": -5.76}}}, "runs_below": "They are those on the slab with its adsorbate, and any that ran out of memory. The references' had like inputs, and are left out with their warnings. The first steps were stopped after six on purpose, which the DFT code can call a failure.", "run_times": ["run in the DFT code that needed more memory, 2 runs: 40 to 64 s each on 8 vCPUs (AMD EPYC).", "relaxations with a learned potential, and not DFT (85 atoms): 37 s on one shared H100.", "search for poses with the learned potential PET-MAD-S 1.6.0 and D3 (85 atoms): 1,039 s on 16 vCPUs (AMD EPYC).", "r²SCAN+rVV10 first steps from several poses in the DFT code, 4 runs (85 atoms): 545 to 1,185 s each on 8 vCPUs (AMD EPYC).", "r²SCAN+rVV10 relaxation, 5 runs (85 atoms): 507 to 1,024 s each on 8 vCPUs (AMD EPYC).", "r²SCAN+rVV10 single point, 5 runs (85 atoms): 399 to 931 s each on 8 vCPUs (AMD EPYC).", "rev-vdW-DF2 relaxation, 2 runs (85 atoms): 244 to 727 s each on 8 vCPUs (AMD EPYC).", "rev-vdW-DF2 single point, 2 runs (85 atoms): 134 to 152 s each on 8 vCPUs (AMD EPYC).", "vdW-DF2 relaxation, 2 runs (85 atoms): 630 to 808 s each on 8 vCPUs (AMD EPYC).", "vdW-DF2 single point, 2 runs (85 atoms): 56 to 102 s each on 16 vCPUs (AMD EPYC)."]}